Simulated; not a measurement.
{"formula": "Al2GeO5", "space_group": "Cmcm", "property": "surface energy and band edges", "of": {"face": "(1 1 0)", "termination": "2 O, with O at 0.22 Å beneath it as cut"}, "method": {"name": "r²SCAN on a slab, with HSE06 for the band edges that are marked so", "program": "dft", "known_error": "In our tests on ten faces, ionisation energies were on average 0.4 eV off in HSE06 and 0.8 in r²SCAN, and up to 1.1 and 1.7 too low (MgO), and seven faces' affinities 0.3 and 0.4 eV off on average, and up to 0.9 and 1.2; the surface energy is untested."}, "notes": ["The band edges are the crystal's own, and leave out the face's states in the gap.", "The cut breaks 8.5 Al–O (1.86 Å) and 4.2 Ge–O (1.91 Å) bonds per nm², for the two new faces together.", "The slab is bare and stoichiometric. A learned potential (PET-OMat) chose its cut and starting positions, from which r²SCAN relaxed it, with its middle held. A reconstruction may have been missed.", "The remaining notes are on the crystal's structure and ground state.", "The gap in r²SCAN is typically 20 to 30% too narrow, by our tests."], "caution": "The crystal's structure or ground state is in some doubt; see the notes after the results.", "structure": {"cell": {"a": 3.58, "b": 9.339, "c": 9.429}, "sites": [["Al", "8f", 0, 0.1371, 0.0617], ["Ge", "4c", 0, 0.8165, 0.25], ["O", "4c", 0, 0.2464, 0.25], ["O", "8f", 0, 0.0497, 0.6145], ["O", "8f", 0, 0.3121, 0.5782]], "relaxed_in": "r²SCAN", "starting_structure": "a calculated one from the Alexandria database", "slab": {"atoms": 96, "thickness_A": 20.1, "surface_cell": {"a": 5.0, "b": 9.43, "gamma": 90.0}}}, "values": {"surface_energy_J_per_m2": 1.12, "ionisation_energy_eV": 7.59, "electron_affinity_eV": 2.72, "ionisation_energy_hse06_eV": 8.36, "electron_affinity_hse06_eV": 2.34, "gap_at_face_eV": 4.27, "filled_surface_states_above_valence_top_eV": 0.28, "empty_surface_states_below_conduction_bottom_eV": 0.33, "tensile_surface_stress_averaged_over_directions_N_per_m": 2.1, "outer_atoms_move_out_from_slab_middle_A": {"O": 0.0}}, "ground_state": {"method": "r²SCAN", "program": "dft", "energy_above_hull_meV_per_atom": 58, "magnetic_order": "none"}, "notes_on_the_results": {"notes": ["The remaining notes are on the crystal's structure and ground state.", "The crystal lies 58 meV per atom above another structure of this formula, one built by analogy with a form of Al₂SiO₅, in space group P-1."]}, "run_times": {"this_property": ["The learned potential PET-OMat, first guess at the structure, which DFT may not use (16 atoms): 9 s on 4 vCPUs (AMD EPYC).", "The learned potential PET-OMat, screening and relaxations of candidate slabs, 4 runs: from 49 s (at most 128 atoms, 1 face) to 10 min (at most 128 atoms, 14 faces) on 16 vCPUs, summing to 18 min.", "r²SCAN relaxation in a fixed cell, 6 runs (cell with vacuum): from 21 s (48 atoms, 10 k-points, 5 steps) to 45 s (144 atoms, 4 k-points, 6 steps) on 16 vCPUs (AMD EPYC), summing to 3.2 min.", "r²SCAN single point, 8 runs (cell with vacuum): from 11 s (64 atoms, 12 k-points) to 32 s (144 atoms, 9 k-points) on 16 vCPUs (AMD EPYC), summing to 2.6 min.", "r²SCAN single point, 4 runs: from 8 s (16 atoms, 108 k-points) to 24 s (48 atoms, 8 k-points, cell with vacuum) on 4 vCPUs (AMD EPYC), summing to 62 s.", "r²SCAN single point with band energies, 3 runs (cell with vacuum): from 42 s (96 atoms, 12 k-points, bands at 18 k-points) to 64 s (144 atoms, 9 k-points, bands at 12 k-points) on 16 vCPUs (AMD EPYC), summing to 2.5 min.", "r²SCAN single point with band energies, 2 runs (16 atoms, bands at 1 k-point): 7 s (48 k-points) and 7 s (81 k-points) on 4 vCPUs (AMD EPYC).", "HSE06 single point with band energies (16 atoms, 48 k-points, bands at 3 k-points): 18 s on 16 vCPUs (AMD EPYC).", "HSE06 single point, 3 runs (cell with vacuum): from 57 s (48 atoms, 8 k-points) to 84 s (96 atoms, 4 k-points) on 16 vCPUs (AMD EPYC), summing to 3.5 min.", "Together these used 8.3 vCPU-hours.", "These runs were for 3 cuts of its faces together."]}}